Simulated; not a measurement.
{"formula": "Tl2C2O4", "space_group": "P2_1/c", "property": "Seebeck coefficient against doping and temperature", "of": {"carriers": "holes"}, "method": {"name": "Boltzmann equation at a constant relaxation time, on r²SCAN's bands with spin–orbit coupling", "program": "The DFT code and BoltzTraP2 26.3.1", "known_error": "In our only tests with gaps over 1 eV in r²SCAN, on three oxides and TiCoSb, whose gaps reach 2.2 eV, it fell short of all 14 measured coefficients, typically by a third."}, "notes": ["BoltzTraP2 interpolated the bands from 305 k-points that symmetry leaves distinct, and misses further points near the edges by about 1 meV.", "Each mass is that of one parabolic band with as many holes and the same conductivity or Seebeck coefficient.", "The values without an axis are for grains of all orientations side by side. In so low a symmetry the axes are the conductivity's principal ones, which are found anew at each doping and temperature.", "While one sign of carrier conducts, the coefficient depends on how the relaxation time changes with energy, and not on its length. The second set of values has scattering in proportion to the density of states, which in doped crystals missed measurements by more, nearly always falling short, and sometimes had the wrong sign.", "Doping only moves the Fermi level in the static crystal's bands, which is crude at 10²¹ per cm³. Phonon drag and polarons are left out, and whether the crystal can be so doped or so heated isn't calculated.", "The remaining notes are on the crystal's structure and ground state.", "The gap in r²SCAN is typically 20 to 30% too narrow, by our tests."], "caution": "Some of these results are doubtful; see the notes after them.", "structure": {"cell": {"a": 6.712, "b": 5.791, "c": 6.705, "beta": 98.4}, "sites": [["Tl", "4e", 0.1882, 0.0584, 0.3194], ["C", "4e", 0.4305, 0.597, 0.4472], ["O", "4e", 0.2447, 0.5805, 0.4516], ["O", "4e", 0.4857, 0.2411, 0.6348]], "relaxed_in": "r²SCAN", "starting_structure": "a measured one from the Crystallography Open Database"}, "values": {"net_doping_per_cm3": [1e+18, 1e+19, 1e+20, 1e+21], "seebeck_coefficient_microvolt_per_K": {"300 K": [660, 462, 274, 122], "600 K": [760, 562, 365, 175], "900 K": [795, 596, 398, 201]}, "seebeck_coefficient_with_scattering_by_density_of_states_microvolt_per_K": {"300 K": [563, 366, 176, 61], "600 K": [688, 490, 296, 132], "900 K": [757, 558, 362, 180]}, "seebeck_coefficient_by_axis_microvolt_per_K": {"best conducting": {"300 K": [625, 428, 238, 90], "600 K": [723, 525, 328, 212], "900 K": [829, 631, 432, 228]}, "second": {"300 K": [646, 449, 260, 168], "600 K": [815, 616, 417, 143], "900 K": [764, 566, 368, 173]}, "third": {"300 K": [780, 581, 379, 107], "600 K": [740, 542, 344, 153], "900 K": [773, 574, 376, 178]}}, "conductivity_over_relaxation_time_1e18_per_ohm_m_s": {"300 K": [0.016, 0.16, 1.5, 12], "600 K": [0.012, 0.12, 1.2, 10], "900 K": [0.0096, 0.096, 0.95, 8.9]}, "conductivity_over_relaxation_time_by_axis_1e18_per_ohm_m_s": {"best conducting": {"300 K": [0.026, 0.26, 2.4, 15], "600 K": [0.014, 0.14, 1.4, 14], "900 K": [0.013, 0.13, 1.3, 13]}, "second": {"300 K": [0.013, 0.13, 1.2, 13], "600 K": [0.013, 0.13, 1.3, 11], "900 K": [0.0099, 0.098, 0.97, 8.3]}, "third": {"300 K": [0.0089, 0.09, 0.98, 8.9], "600 K": [0.0084, 0.084, 0.82, 6.9], "900 K": [0.0062, 0.062, 0.61, 5.4]}}, "fermi_level_below_the_valence_band_top_eV": {"300 K": [-0.13, -0.07, -0.01, 0.08], "600 K": [-0.33, -0.21, -0.09, 0.04], "900 K": [-0.55, -0.38, -0.2, 0.0]}, "conductivity_mass_in_electron_masses": {"300 K": [1.7, 1.8, 1.8, 2.3], "600 K": [2.4, 2.4, 2.4, 2.7], "900 K": [2.9, 2.9, 3.0, 3.2]}, "seebeck_mass_in_electron_masses": {"300 K": [3.6, 3.6, 3.8, 4.6], "600 K": [3.9, 3.9, 3.9, 3.9], "900 K": [3.4, 3.4, 3.4, 3.2]}, "highest_power_factor_over_relaxation_time_1e10_W_per_m_K2_s": {"300 K": 19, "600 K": 32, "900 K": 36}, "doping_at_that_power_factor_per_cm3": {"300 K": 7e+20, "600 K": 1e+21, "900 K": 1e+21}, "seebeck_coefficient_at_that_power_factor_microvolt_per_K": {"300 K": 140, "600 K": 178, "900 K": 201}, "gap_of_these_bands_eV": 3.11}, "ground_state": {"method": "r²SCAN", "program": "dft", "energy_above_hull_meV_per_atom": 43, "magnetic_order": "none"}, "notes_on_the_results": {"notes": ["The bands have a gap of 3.11 eV, against a gap of 3.16 eV without spin–orbit coupling.", "Within 0.3 eV of their top, the valence bands have maxima at the zone-boundary point k = (0.5, 0, 0) (one valley), at a point near k = (0, 0.28, 0) (2 valleys, 0.05 eV lower) and at a point near k = (0.37, 0.5, −0.15) (2 valleys, 0.12 eV lower). Here k is in the reciprocal axes of the conventional cell. Valleys with a barrier of under 15 meV between them count as one.", "The highest power factor is sought among the dopings of 10¹⁷ to 10²¹ per cm³ that give the coefficient the carriers' own sign, and leave the Fermi level within 0.5 eV of the gap. At 900 K it is still rising at one of those limits."]}, "run_times": {"this_property": ["r²SCAN+SOC single point with band energies, 3 runs (16 atoms, 36 k-points): from 9 s (bands at 32 k-points) to 79 s (bands at 258 k-points) on 16 vCPUs, summing to 1.8 min.", "BoltzTraP2, band interpolation and Boltzmann transport (16 atoms, 12 bands, 305 irreducible k-points): 8 s on 4 vCPUs (AMD EPYC).", "BoltzTraP2, band interpolation and search for valleys (16 atoms, 12 bands, 305 irreducible k-points): 2 s on 4 vCPUs (AMD EPYC).", "Together these used 30 vCPU-minutes."]}}